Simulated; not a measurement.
{"formula": "NaSrBO3", "space_group": "P2_1/c", "property": "effective masses", "method": {"name": "r²SCAN without spin–orbit coupling or phonons, as the bare bands' conductivity masses, averaged over each edge's carriers at 300 K", "program": "The DFT code and BoltzTraP2 26.3.1", "known_error": "We have no test on bands as narrow as its holes', whose masses depend strongly on the functional, and whose real carriers often hop as small polarons, while in our tests the electrons' masses of 12 semiconductors were 8% off HSE06's."}, "notes": ["A carrier's mass is the harmonic mean over directions.", "The distance to the next band is the least at one k-point, among the states within 0.1 eV of the edge.", "Values are capped at 50 mₑ. A heavier mass is only rough, and the interpolation's noise can make it far too light.", "Coordinates of k are in the reciprocal axes of the conventional cell.", "The remaining notes are on the crystal's structure and ground state.", "The gap in r²SCAN is typically 20 to 30% too narrow, by our tests."], "structure": {"cell": {"a": 5.32, "b": 9.24, "c": 6.033, "beta": 100.67}, "sites": [["Na", "4e", 0.2432, 0.2415, 0.4648], ["Sr", "4e", 0.2537, 0.5858, 0.2832], ["B", "4e", 0.2523, 0.5808, 0.7612], ["O", "4e", 0.0705, 0.645, 0.8647], ["O", "4e", 0.2275, 0.0607, 0.1882], ["O", "4e", 0.4599, 0.6581, 0.7175]], "relaxed_in": "r²SCAN", "starting_structure": "a calculated one from the Materials Project"}, "values": {"electron_mass_mₑ": 0.57, "electron_masses_by_direction_mₑ": {"at 13° from the normal to the ab plane": 0.39, "at 13° from a": 0.7, "along b": 0.76}, "electron_density_of_states_mass_mₑ": 0.58, "effective_density_of_conduction_states_at_300_K_per_cm3": 1.1e+19, "conduction_bottom_at": "Γ", "distance_to_the_next_conduction_band_eV": 0.64, "hole_mass_mₑ": 3.5, "hole_masses_by_direction_mₑ": {"along a": 2.2, "along b": 2.6, "normal to the ab plane": "over 50"}, "hole_density_of_states_mass_mₑ": 8.2, "effective_density_of_valence_states_at_300_K_per_cm3": 5.9e+20, "valence_top_at": "near k = (0.05, 0, −0.36)", "distance_to_the_next_valence_band_eV": 0.0}, "ground_state": {"method": "r²SCAN", "program": "dft", "energy_above_hull_meV_per_atom": 0, "magnetic_order": "none"}, "notes_on_the_results": {"notes": ["The valence band comes within 0.02 eV of its top at Γ too.", "Holes, whose edge lies at a point near k = (0.05, 0, −0.36): 2.22 mₑ along a, 2.63 along b and 57 normal to the ab plane, with a harmonic mean of 3.54. Their band comes within 0.02 eV of that edge at Γ, where the gap counts as direct. Their density-of-states mass, with all bands and valleys, is 8.16 mₑ. At the edge's own wavevector, the next band lies 0.05 eV lower. Among the states within 0.1 eV of the edge, that vertical distance falls to zero."]}, "run_times": {"this_property": ["r²SCAN single point with band energies, 6 runs (24 atoms, 32 k-points): from 12 s (bands at 58 k-points) to 33 s (bands at 255 k-points) on 16 vCPUs (AMD EPYC), summing to 1.9 min.", "r²SCAN single point with band energies (24 atoms, 32 k-points, bands at 1 k-point): 15 s on 4 vCPUs (AMD EPYC).", "BoltzTraP2, band interpolation and Boltzmann transport (24 atoms, 6 bands, 615 irreducible k-points): 22 s on 4 vCPUs (AMD EPYC).", "Together these used 34 vCPU-minutes."]}}